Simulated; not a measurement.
{"formula": "ZrTiSb2", "space_group": "P2_1", "property": "optical response and colour of a metal", "method": {"name": "r²SCAN", "program": "dft", "known_error": "In our tests on 21 metals, its reflectance near 633 nm missed the measured one by 4 percentage points in the median, but by 19 to 28 in copper, TiN and AuAl₂, and in an earlier test by 38 in VN."}, "notes": ["The spectrum is that of independent particles, without local fields or spin–orbit coupling. The free electrons' damping isn't calculated, but taken as 0.1 eV. The transitions between bands are smeared by 0.1 eV, and their lifetimes, which would smooth peaks and dips, are left out.", "A reflectance is a flat surface's at normal incidence, and the colour is that of its mirror reflection in daylight. They and ε are means over polarisations. The film is free-standing and has that mean ε, and the sunlight is AM1.5G. The sphere is far smaller than the wavelength, and a value for a range is a mean over photon energy. The dip is the lowest clear local minimum from 390 to 750 nm, and its place is only rough.", "The lowest plasmon is taken as the first energy at which ε₁ rises through zero with an ε₂ under 2, or under 5 if that zero is sharp. The strongest peak of energy loss can lie far higher. Over 8 eV ε₁ often grazes zero, so the plasmon can be many eV wide, and another zero could have counted. Its energy hasn't been tested against measurement."], "structure": {"cell": {"a": 5.541, "b": 5.554, "c": 5.546, "beta": 90.37}, "sites": [["Zr", "2a", 0.144, 0, 0.1079], ["Ti", "2a", 0.3581, 0.2835, 0.6096], ["Sb", "2a", 0.164, 0.7984, 0.59], ["Sb", "2a", 0.3464, 0.4848, 0.0976]], "relaxed_in": "r²SCAN", "starting_structure": "a calculated one from the Open Quantum Materials Database"}, "values": {"unscreened_plasma_energy_of_free_electrons_eV": 3.48, "polarisation_of_plasmon_and_onset": "none, as they are those of the mean ε", "lowest_plasmon_eV": 17.36, "interband_onset_eV": null, "reflectance_percent": {"450 nm": 44, "550 nm": 46, "633 nm": 49, "650 nm": 49}, "permittivity_at_633_nm": {"ε1": 5.8, "ε2": 19}, "dip_in_reflectance": {"wavelength_nm": 480, "reflectance_percent": 44}, "interband_ε2": {"0.5 eV": 27, "0.75 eV": 21, "1 eV": 22, "1.25 eV": 22, "1.5 eV": 21, "2 eV": 18, "3 eV": 16, "5 eV": 14}, "colour_CIELAB": {"L*": 74, "a*": 2, "b*": 2, "C*": 3}, "sunlight_absorbed_by_an_opaque_piece_percent": 50, "daylight_through_a_10_nm_film_percent": 26, "width_of_hyperbolic_range_eV": 0.0, "absorption_of_a_small_sphere_in_water_um2_per_um3": {"400 to 700 nm": 12, "700 to 1350 nm": 5.0}, "mean_interband_ε2_from_800_to_2500_nm": 22}, "ground_state": {"method": "r²SCAN", "program": "dft", "energy_above_hull_meV_per_atom": 49, "magnetic_order": "none"}, "notes_on_the_results": {"notes": ["The mean ε₁ first rises through zero at 0.73 eV, but with an ε₂ of 24 that is too damped to count as a plasmon. The lowest zero that is sharp, or has little loss, is the plasmon at 17.36 eV.", "The mean ε₂ of the transitions between bands is already over 1 at 0.3 eV, the lowest energy that is looked at, so no onset is given. A clear window, in which it stays under 1 just above the plasmon, is looked for only where the plasmon lies under 5 eV.", "At 633 nm, depending on the polarisation, the reflectance runs from 47 to 50%, a contrast of 4 points by the unrounded values.", "The absorption of a small sphere of it in water has no strong, clear peak between 0.5 and 5 eV, but rises to 39 μm² per μm³ by 5 eV. The sphere's plasmon needs ε₁ near −3.5 and a small ε₂.", "From 4.57 eV to 4.64 eV, ε₁ is negative for one polarisation and positive for another. But to count as hyperbolic it has to be larger in size than ε₂ in both, and no such range is 0.05 eV wide. Within that stretch it comes nearest at 4.61 eV, where ε is −0.36 + 15i at 18° from c and 0.34 + 16i along b."]}, "run_times": {"this_property": ["r²SCAN single point with independent-particle optics (8 atoms, 360 k-points, 180-point k-mesh for the optics, 124 bands, k·p interpolation between the k-points): 2.6 min on 4 vCPUs (AMD EPYC)."]}}